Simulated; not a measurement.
{"formula": "Fe5Co2", "space_group": "C2/m", "property": "magnetic ground state among collinear orders", "method": {"name": "r²SCAN", "program": "dft", "known_error": "On metals of V to Ni other than oxides and halides in our tests, it told rightly whether a magnet has a net moment or is an antiferromagnet in 82 of 96, made strong magnets' net moments 14% too large on average, and gave moments to 13 of 22 that have no magnetic order. Its competing phases and elements may have used any of our builds. Put on one zero, their energies agreed within 0.13 meV per atom in nine of ten, but about one magnetic run in fifty ended in another state."}, "notes": ["The moments are spins alone, and a site's is that within a sphere whose radius is about 0.4 of its atom's shortest bond.", "A label such as Fe1 counts that element's sites, in the structure's order.", "Moments that are too large can reverse the polarisation's sign, as they do in iron.", "r²SCAN puts the magnetic metals Cr, Fe and Co too low in energy beside many of their compounds, so one that has been made can seem unstable, most of all where that element is among its competing phases.", "In our tests r²SCAN made most magnetic metals' net moments too large, a few by over half. A weak moment can be several times too large, and even a large one may not be real."], "caution": "Some of these results are doubtful; see the notes after them.", "values": {"magnetic_order": "ferromagnetic", "kind_of_order_is_decided_in_this_method": true, "net_moment_μB_per_formula_unit": 17.13, "magnetisation_T": 2.48, "site_moments_μB": {"Fe1": 2.75, "Fe2": 2.84, "Fe3": 2.79, "Co": 2.03}, "spin_polarisation_at_fermi_level_percent": -34, "list_of_orders": [{"order": "parallel spins", "energy_meV_per_magnetic_atom": 0}, {"order": "spins opposed in none of the Co–Fe2 pairs at 2.43 Å and half of the Fe1–Fe3 pairs at 2.46 Å", "energy_meV_per_magnetic_atom": 115}, {"order": "spins opposed in 1/3 of the Co–Fe2 pairs at 2.43 Å and none of the Fe1–Fe3 pairs at 2.46 Å", "energy_meV_per_magnetic_atom": 123}, {"order": "Co opposed to Fe (spins opposed in all of the Co–Fe2 pairs at 2.43 Å and none of the Fe1–Fe3 pairs at 2.46 Å) (1.6 μB on Co)", "energy_meV_per_magnetic_atom": 283}]}, "structure": {"cell": {"a": 16.36, "b": 4.006, "c": 2.465, "beta": 95.95}, "sites": [["Fe", "2a", 0, 0, 0], ["Fe", "4i", 0.1453, 0, 0.4222], ["Fe", "4i", 0.4276, 0, 0.2792], ["Co", "4i", 0.286, 0, 0.8581]], "relaxed_in": "r²SCAN", "starting_structure": "a calculated one from the Alexandria database"}, "ground_state": {"method": "r²SCAN", "program": "dft", "energy_above_hull_meV_per_atom": 58}, "notes_on_the_results": {"notes": ["By their coarse meshes of k-points, the list's energies can be several meV off.", "The polarisation is averaged over about 0.1 eV, and is negative since it favours the minority spin.", "The crystal lies 58 meV per atom above another structure of this formula, one from Alexandria in space group R-3m.", "This is the lowest state found from 39 collinear starts. The list's distances and energies, per Fe or Co atom, are from rougher runs with fewer k-points, on the structure relaxed from parallel spins. With the two compared states relaxed and with the full k-points, the best other state lies 109 meV per Fe or Co atom higher. The list leaves out further states, from +193 up."]}}